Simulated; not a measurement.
{"formula": "RaCeCl4", "space_group": "C2/c", "property": "electric field gradients and quadrupole couplings", "method": {"name": "r²SCAN+U (U = 1 eV on Ce)", "program": "dft", "known_error": "In our tests on 74 crystals, none a known magnet or with a U, 83 quadrupole couplings lay typically 10% from the measured ones, but small ones can be far off, and in four salts with nearly degenerate d orbitals Fe's Mössbauer splittings were mostly 1.6 to 3 times too large."}, "notes": ["The gradients are for atoms at rest. Vzz is the tensor's principal value of largest size. A coupling is the size of eQVzz/h, for the isotope's tabulated quadrupole moment Q (Stone, IAEA, INDC(NDS)-0833, 2021). A site's number counts its element's sites in the structure's order.", "Spin–orbit coupling is left out, which can move the gradients at and beside Ce. In our tests it moved some heavy elements' by next to nothing, and Bi's in Bi₂Se₃ by over half.", "We haven't compared a gradient at Ra with measurement, so the known error doesn't cover it.", "The gradients are those of the magnetic state, whose order, uneven filling of the orbitals or slight distortion can give a site a gradient or an asymmetry that the structure's symmetry forbids. Where it makes a site's atoms differ, the largest is given. An NQR line leaves out the hyperfine field of that order, which would split it.", "The remaining notes are on the crystal's structure and ground state.", "Nearly all the compounds of Ra from which the hull is built are copies of like elements' compounds, so a missing competing phase is likelier than usual.", "In our tests on UO₂, CeO₂ and CeF₃, the gap in r²SCAN+U was about 1 to 3 eV too narrow (against the measured gaps in Chen and Kaltsoyannis, J. Phys. Chem. C 126, 11426, 2022; Lukens et al., Chemical Science, 2023; and Itoh et al., Journal of Luminescence, 2009).", "r²SCAN+U can choose the wrong magnetic order, or give one to a crystal that really has none."], "caution": "The crystal's structure or ground state is in some doubt; see the notes after the results.", "values": {"sites": {"Ra": {"Vzz_1e21_V_per_m2": 15.1, "asymmetry": 0.35}, "Ce": {"Vzz_1e21_V_per_m2": null}, "Cl1": {"Vzz_1e21_V_per_m2": 2.25, "asymmetry": 0.59, "isotope": "35Cl", "quadrupole_coupling_size_MHz": 4.45, "highest_NQR_line_MHz": 2.35}, "Cl2": {"Vzz_1e21_V_per_m2": -3.11, "asymmetry": 0.57, "isotope": "35Cl", "quadrupole_coupling_size_MHz": 6.14, "highest_NQR_line_MHz": 3.23}}}, "structure": {"cell": {"a": 9.498, "b": 13.689, "c": 6.869, "beta": 122.25}, "sites": [["Ra", "4e", 0, 0.1382, 0.25], ["Ce", "4e", 0, 0.5041, 0.25], ["Cl", "8f", 0.1103, 0.3314, 0.5716], ["Cl", "8f", 0.2094, 0.0587, 0.7785]], "relaxed_in": "r²SCAN+U (U = 1 eV on Ce)", "starting_structure": "a guess, made by putting other elements into another crystal's structure, with its cell estimated from like compounds, by learned potentials and a fit to DFT's volumes"}, "ground_state": {"method": "r²SCAN+U", "program": "dft", "energy_above_hull_meV_per_atom": 0, "magnetic_order": "antiferromagnetic", "kind_of_order_is_decided_in_this_method": false}, "notes_on_the_results": {"notes": ["In 10²¹ V/m², Vzz comes out as +5.41 (asymmetry 0.20) at Ce. That isn't given as a value, since the f shell may be partly filled, and this calculation can't be relied on for which of its orbitals are filled.", "By Löwdin's projections, Cl1's p orbital along the axis of Vzz holds 1.79 electrons, and the two across it 1.84 each on average; Cl2's p orbital along the axis of Vzz holds 1.87 electrons, and the two across it 1.80 each on average. These counts move charge from anions to cations, so they compare only between sites with like neighbours, and to about 0.03 electron. In our tests an imbalance of under 0.2 electron followed the gradient poorly.", "The remaining notes are on the crystal's structure and ground state.", "The lowest calculated mixture of competing phases rests on the fitted energy of Ce, with which that metal's compounds are usually off by 0.1 eV for each of its atoms, and seldom by over 0.3. Alloys and other metal-rich compounds of Ce are left out in r²SCAN+U, and one of them might lower the mixture.", "The magnetic order is undecided, since the lowest states are too close to rank with confidence.", "The electrons with a U may settle in several states, and this is the lowest that a search found in this cell."]}, "run_times": {"this_property": ["r²SCAN+U single point with electric field gradients (24 atoms, 280 k-points, spin-polarised): 4.9 min on 32 vCPUs (Intel Xeon).", "r²SCAN+U single point with electric field gradients (24 atoms, 144 k-points, spin-polarised): 4.6 min on 16 vCPUs (Intel Xeon).", "r²SCAN+U single point (24 atoms, 144 k-points, spin-polarised): 7.0 min on 16 vCPUs (Intel Xeon).", "Together these used 5.7 vCPU-hours."]}}